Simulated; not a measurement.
{"property": "capture of carriers at a defect's level", "host": "zinc-blende GaAs", "formula": "GaAs", "space_group": "F-43m", "defect": "an interstitial C", "symbol": "C_i", "level": "(0/-1)", "series": ["Capture at the levels of C_i in zinc-blende GaAs", "Capture at the (0/-1) level of C_i in zinc-blende GaAs, alone and with a neighbouring defect", "Capture at the (0/-1) level of interstitials in zinc-blende GaAs", "Capture at the (0/-1) level of interstitial C, in several hosts"], "method": "Every value is calculated by DFT, and not measured, in our plane-wave PAW DFT code. Each is under its method's name: the screened hybrid HSE06; DD-r²SCAN, which is r²SCAN with a share of 1/ε∞ = 0.086 of unscreened exact exchange; the middle-range hybrid HISS; or plain r²SCAN, whose gap is too narrow. The cell has 216 sites, on r²SCAN's lattice, with one mean-value k-point and smooth cutoffs centred on 390 eV (HSE06, DD-r²SCAN, HISS and r²SCAN). The defect's runs and the band edges take large frozen cores for As. Each charge's start came from a search of many sites, shapes and spins in r²SCAN and HSE06. HSE06 relaxed those starts. To find two states that a downhill path joins, one charge's structure is then given the other charge and relaxed. Each method relaxed both states at those spins, and followed each along the line through the minima, with closed shells kept unpolarised. Lower electronic states were searched for at both minima's structures, and not at the other points. The points take a looser SCF tolerance than the default, which moved a test's energy by under 0.2 meV. Where the carrier leaves its orbital on the defect, the difference of the two curves is extended as a straight line. Levels have Kumagai and Oba's correction (Phys. Rev. B 89, 195205), and count from that method's own band edges. The ions beyond the cell are added, as a second vibration that a point charge displaces, to the relaxation energies, Huang–Rhys factors, light, barriers and cross-sections. Cross-sections follow Alkauskas, Yan and Van de Walle (Phys. Rev. B 90, 075202), on each method's anharmonic curves. All take HSE06's electron–phonon coupling with the bands within 26 meV of the edge, uncorrected for the cell's charge, and a point charge's Sommerfeld factor at HSE06's harmonic mean mass. That analysis is by our own code. There is no spin–orbit coupling, dispersion term, vibrational entropy or narrowing of the gap by vibrations.", "lab_check": {"result": "This kind missed most of the marks that were set before it was compared with measurements. Only its levels passed. The figures are HSE06's, mostly for Si, Ge and GaN, and no gate oxide or silicon nitride was checked.", "levels": "Passed in HSE06 and DD-r²SCAN, and missed in the other two. 55 of 57 were found, and missed by 0.13 eV on average (10% of the gap), and by up to 0.67. DD-r²SCAN's missed by 0.13, HISS's by 0.18 and r²SCAN's by 0.28. Differences within a host missed by 0.14 eV, which is 90% of their mean size, though those over 0.2 eV had the right sign in 93% of pairs. The only three in oxides (Ga₂O₃ and ZnO) were all about 0.4 eV too shallow (34 to 71% of their depth). HSE06's gaps of GaN and AlN are 8% too narrow, and the other hybrids' 5 to 16% too wide. Oxides' gaps may be further off.", "relaxation_energies": "Missed. 20 were too large by 0.17 eV on average (53% of the measured mean), as an offset and not a factor, and the other hybrids' were larger still. In GaN about 0.07 eV of that comes from how the measured ones are defined. Changes within a host were good to 28%, and those over 0.1 eV had the right sign in 96% of pairs. Ten phonon energies were 37% too low, largely as they leave out the ions beyond the cell.", "light": "Missed. All 16 energies were too low, by 0.45 eV on average (17%; DD-r²SCAN's missed by 12% and HISS's by 11%) and by up to 1.3 in ZnO, though changes over 0.2 eV within a host all had the right sign. Ten widths in GaN were within 11% on average, but their order was unreliable.", "cross_sections": "Missed badly. 30 of 44 got a value. The 16 that release under three times their relaxation energy were off by a median factor of 10, and by up to 10⁵. The other 14 were off by a median factor of about 6,000, and by up to 10¹⁰ or more, nearly all too low, as were all 7 at attractive centres.", "barriers": "Missed. The cross-sections' own had a value for only 11, which missed by 0.02 eV on average, or as much as their size. Of the 16 classical barriers on the curves, 8 were under 0.1 eV, and the rest were 0.12 to 2.3 eV. So a high barrier or a small cross-section here doesn't show that the real capture is slow."}, "known_error": "A random sample, of 69 levels of 25 defects, was repeated in HSE06 in a cell about twice as large, at one k-point. In gaps over 2 eV the levels moved by 0.3% of the gap on average, the relaxation energies by 1.5% of their mean and the barriers by 5% of theirs. In narrower gaps those were 1.3%, 7% and 27%, the last mostly in a few cases. Cross-sections typically moved under twofold, but at worst by over 10⁵ (in Ge). By the later, fuller set of those repeats, about one in nine distances between the minima, and one in seven Huang–Rhys factors, moved by 10% or more. Searching 26 crossings in all coordinates changed their barriers by about 20% of their mean, and lowered 5 by over 0.1 eV. In a small cell, VASP's HSE06 repeated 172 sums of the two relaxation energies to 0.3% of their mean in the wider gaps, and to 0.5% in the narrower. In one more it ended in another electronic state, and was 55% higher. A barrier that rests on an extended curve is rough. Searching 47 defects again, with three times the random moves, found a state that was over 0.1 eV lower at 5 of their 154 stable charges (3%), all in oxides.", "definitions": "Q is the mass-weighted distance along the straight line from the higher charge's minimum (x = 0) to the lower's (x = 1). A charge's relaxation energy is its energy at the other's structure above its own minimum. Its phonon energy is from the cell's curvature along Q about that minimum, and its Huang–Rhys factor counts the phonons in its relaxation. A barrier on the curves is the least classical energy at which the two states meet, with the carrier at its band's edge. Tunnelling or a crossing off the line can make a real activation energy far lower, and a repulsive centre's field adds to it. Marcus's is (released − λ)²/4λ, for the mean relaxation energy λ, where the two are within twofold. A capture is inverted if it releases more than the final charge's relaxation energy. Light's energies are vertical ones, between the level and that band's edge. They're given where they lie in the gap and both charges keep the carrier on the defect, and don't show that it glows. A width is at half height, for a Gaussian. It takes one vibration along the line for all those in the cell, and so is narrower than they would give wherever soft and stiff ones both take part. A cross-section is for direct capture by many phonons alone, into one final structure, and is the coefficient over √(3kT/m), with the density-of-states mass. It leaves out capture through excited or hydrogen-like states, other vibrations, Auger capture and light, so a real one can be far larger. The carrier is taken to be in its band, though many oxides trap holes by themselves. A host's atom between the sites, with an empty site beside it, has sometimes just swung aside by about 1 Å, with its bonds whole. A small v is a vacancy.", "notes_with_values_in_HSE06_unless_they_name_another_method": ["Some of these results are doubtful; see the notes after them."], "band_gap_eV": {"HSE06": 1.35, "DD-r²SCAN": 1.35, "HISS": 1.72, "r²SCAN": 0.96}, "level_above_valence_band_eV": {"HSE06": 1.02, "DD-r²SCAN": 1.06, "HISS": 1.26, "r²SCAN": 0.83}, "distance_between_the_minima_u½Å": {"HSE06": 6.18, "DD-r²SCAN": 6.25, "HISS": 6.13, "r²SCAN": 6.36}, "longest_move_of_an_atom_Å": {"HSE06": 0.61, "DD-r²SCAN": 0.63, "HISS": 0.62, "r²SCAN": 0.64}, "part_of_each_relaxation_energy_from_ions_beyond_the_cell_eV": 0.01, "states": [{"charge": 0, "net_spin_μB": 2, "structure_in_HSE06": "One C lies between the sites, with 1 As at 1.83 Å and 2 Ga at 1.96 Å.", "relaxation_energy_eV": {"HSE06": 0.37, "DD-r²SCAN": 0.38, "HISS": 0.42, "r²SCAN": 0.35}, "phonon_energy_meV": {"HSE06": 8, "DD-r²SCAN": 8, "HISS": 9, "r²SCAN": 8}, "Huang_Rhys_factor": {"HSE06": 46.0, "DD-r²SCAN": 44.0, "HISS": 46.0, "r²SCAN": 42.0}}, {"charge": -1, "net_spin_μB": 1, "structure_in_HSE06": "One As lies between the sites, with 1 C at 1.89 Å and 3 Ga at 2.37 to 2.83 Å. One C lies 0.99 Å from a 4-fold site of As, with 1 As at 1.89 Å and 2 Ga at 1.93 to 1.95 Å. Those two atoms are 1.89 Å apart.", "relaxation_energy_eV": {"HSE06": 0.5, "DD-r²SCAN": 0.46, "HISS": 0.48, "r²SCAN": 0.45}, "phonon_energy_meV": {"HSE06": 15, "DD-r²SCAN": 15, "HISS": 16, "r²SCAN": 15}, "Huang_Rhys_factor": {"HSE06": 33.0, "DD-r²SCAN": 29.0, "HISS": 30.0, "r²SCAN": 29.0}}], "electron_capture": {"reaction": "C_i(0) + e⁻ → C_i(-1)", "centre": "neutral", "energy_released_eV": {"HSE06": 0.33, "DD-r²SCAN": 0.29, "HISS": 0.46, "r²SCAN": 0.13}, "barrier_on_the_curves_eV": {"HSE06": 0.02, "DD-r²SCAN": 0.03, "HISS": 0.0, "r²SCAN": 0.07}, "Marcus's_barrier_eV": {"HSE06": 0.01, "DD-r²SCAN": 0.01, "HISS": 0.0, "r²SCAN": 0.05}, "absorbed_light_that_frees_the_carrier_eV": {"HSE06": 0.7, "DD-r²SCAN": 0.66, "HISS": 0.88, "r²SCAN": 0.48}, "direct_multiphonon_cross_section_at_300_K_cm²": {"HSE06": 1.1e-16, "DD-r²SCAN": 7.8e-17, "HISS": 9.5e-16, "r²SCAN": 7.7e-18}, "its_range_among_the_hybrids_in_decades": 1.1, "in_HSE06": {"coupling_eV_per_u½Å": 0.0022, "coupling_taken_at": "C_i(-1)", "Sommerfeld_factor_at_300_K": 1.0, "coefficient_at_300_K_cm³_per_s": 5.4e-09, "cross_section_cm²": {"150 K": 1e-16, "450 K": 1e-16}, "its_activation_energy_near_300_K_eV": 0.0}}, "hole_capture": {"reaction": "C_i(-1) + h⁺ → C_i(0)", "centre": "attractive", "energy_released_eV": {"HSE06": 1.02, "DD-r²SCAN": 1.06, "HISS": 1.26, "r²SCAN": 0.83}, "barrier_on_the_curves_eV": {"HSE06": "not found, as the level stops moving", "DD-r²SCAN": "not found, as the level stops moving", "HISS": "not found, as the level stops moving", "r²SCAN": "not found, as the level stops moving"}, "Marcus's_barrier_eV": {"HSE06": 0.19, "DD-r²SCAN": 0.24, "HISS": 0.36, "r²SCAN": 0.12}, "emitted_light_eV": {"HSE06": 0.65, "DD-r²SCAN": 0.68, "HISS": 0.84, "r²SCAN": 0.48}, "its_width_at_0_K_eV": {"HSE06": 0.13, "DD-r²SCAN": 0.14, "HISS": 0.15, "r²SCAN": 0.13}, "no_cross_section": "The curves give none."}, "agreement_between_methods": {"the_level_lies": {"in the gap's upper half": "HSE06, DD-r²SCAN, HISS and r²SCAN"}, "the_electron's_capture_is": {"not inverted": "HSE06, DD-r²SCAN, HISS and r²SCAN"}, "the_hole's_capture_is": {"inverted": "HSE06, DD-r²SCAN, HISS and r²SCAN"}, "range_of_λ_among_the_hybrids_as_percent_of_its_mean": 7}, "atoms_in_HSE06": {"orbital_that_takes_the_carrier": "By Löwdin's projections at x = 0.5 and one k-point, which can make like atoms differ, it has 53% on As1 (mostly p) and 6% on C1 (mostly p), and 6% on the half of the atoms that is furthest from the defect.", "bonds_and_near_distances_that_change_most_Å_from_0_to_-1": ["Ga2–As1 3.073 → 2.832", "As1–C1 1.833 → 1.886", "Ga2–As2 2.546 → 2.589", "Ga4–As1 2.414 → 2.374", "Ga3–As3 2.438 → 2.475", "Ga4–As4 2.439 → 2.474"], "columns": "atom | place at x = 0, in Å from the defect's middle | move to x = 1, in Å | moments at x = 0 and 1, in μB | Bader charges likewise", "nearest_atoms": ["C1 | 0.00 0.00 0.00 | 0.02 0.03 0.04 | 0.64 0.57 | -1.22 -1.23", "As1 | 1.83 0.04 0.03 | -0.03 0.44 0.42 | 0.62 0.06 | -0.04 -0.19", "Ga1 | -0.65 -1.30 -1.31 | 0.10 0.04 0.04 | 0.07 0.04 | 1.00 1.01", "Ga2 | -0.66 1.31 1.30 | -0.11 -0.02 -0.01 | 0.07 0.04 | 1.00 1.01", "Ga3 | 2.70 -1.59 1.59 | -0.03 0.08 -0.15 | 0.06 0.04 | 0.80 0.78", "Ga4 | 2.70 1.60 -1.60 | -0.02 -0.16 0.06 | 0.06 0.04 | 0.80 0.77", "As2 | 0.95 2.70 2.70 | -0.06 -0.01 0.00 | 0.01 0.00 | -0.81 -0.74", "As3 | 1.00 -2.83 2.83 | 0.03 0.03 -0.05 | 0.00 0.00 | -0.80 -0.81", "As4 | 1.00 2.84 -2.84 | 0.04 -0.05 0.03 | 0.00 0.00 | -0.80 -0.81"]}, "curves_in_HSE06": {"columns": "x | Q in u½Å | the cell's energy in eV above its own minimum, of C_i(0) | of C_i(-1). Brackets mark a point that the curve leaves out, as one charge's electrons are changing their state there or before it, and a dash one that wasn't obtained.", "points": ["-1.88 | -11.60 | 2.559 | –", "-1.43 | -8.83 | 1.395 | –", "-0.98 | -6.09 | 0.560 | (0.821)", "-0.49 | -3.04 | 0.095 | (0.572)", "0.00 | 0.00 | 0.000 | 0.489", "0.17 | 1.03 | 0.007 | 0.410", "0.33 | 2.06 | 0.029 | 0.309", "0.50 | 3.09 | 0.070 | 0.199", "0.67 | 4.12 | 0.136 | 0.099", "0.83 | 5.15 | 0.231 | 0.027", "1.00 | 6.18 | 0.358 | 0.000", "1.39 | 8.57 | 0.783 | 0.182", "1.69 | 10.45 | 1.262 | 0.620", "2.01 | 12.45 | (1.964) | 1.402", "2.36 | 14.61 | – | 2.588"]}, "host_crystal": {"primitive_cell_Å": ["2.8340 -2.8341 0.0000", "-2.8340 0.0000 -2.8340", "2.8340 2.8341 0.0000"], "supercell_matrix": [[3, 6, 3], [3, 0, 3], [3, 0, -3]], "nearest_image_Å": 17, "means_over_directions_in_r²SCAN": {"optical_permittivity": 11.67, "static_permittivity": 13.6, "mean_longitudinal_optical_phonon_meV": 36}, "masses_of_one_band_and_valley_in_HSE06": {"electron": {"density_of_states": 0.061, "harmonic_mean": 0.061}, "hole": {"density_of_states": 0.58, "harmonic_mean": 0.13}}}, "notes_on_the_results": {"notes_with_values_in_HSE06_unless_they_name_another_method": ["In the search for starts C_i(0) had another spin within 0.1 eV, so its spin is undecided.", "In HSE06, DD-r²SCAN, HISS and r²SCAN the level stops moving along the line before it reaches the valence band. An excited state, which an extended curve may follow, or other motions could still take it there, so this doesn't show that holes are captured slowly.", "In HSE06, DD-r²SCAN, HISS and r²SCAN an atom moves by over 0.6 Å, so one straight vibration describes the change only roughly.", "In this host bonds that should be equal can come out slightly unequal. "]}, "run_times": ["HSE06 relaxation and search for lower electronic states in our DFT code, 3 runs (217 atoms): 41 to 51 s each on one H100.", "HSE06 in our DFT code: both charges' relaxations, the points of both curves, and the searches for lower electronic states (217 atoms): 443 s on one H100.", "HSE06 relaxation of the perfect supercell, and band edges in the primitive cell, in our DFT code (216 atoms): 14 s on one H200.", "HSE06 electron–phonon couplings with the band edges in our DFT code (217 atoms): 381 s on one H100.", "DD-r²SCAN in our DFT code: both charges' relaxations, the points of both curves, and the searches for lower electronic states (217 atoms): 503 s on one H100.", "DD-r²SCAN relaxation of the perfect supercell, and band edges in the primitive cell, in our DFT code (216 atoms): 16 s on one H200.", "HISS in our DFT code: both charges' relaxations, the points of both curves, and the searches for lower electronic states (217 atoms): 505 s on one H100.", "HISS relaxation of the perfect supercell, and band edges in the primitive cell, in our DFT code (216 atoms): 31 s on one H200.", "r²SCAN in our DFT code: both charges' relaxations, the points of both curves, and the searches for lower electronic states (217 atoms): 3,472 s on 32 vCPUs (AMD EPYC 9755).", "r²SCAN relaxation of the perfect supercell, and band edges in the primitive cell, in our DFT code (216 atoms): 43 s on 32 vCPUs (Intel Xeon)."]}